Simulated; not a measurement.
{"formula": "K3Ag2PdF9", "space_group": "P-3m1", "property": "orbital make-up of the electronic states", "method": {"name": "r²SCAN, with Löwdin's projections of the states", "program": "our DFT code", "known_error": "In our tests on 61 crystals, our DFT code and VASP agreed within 0.05 eV on a centre and 1 point on a share nine times in ten, but another choice of orbitals often changes a share by 10 to 60% of itself, and typically moves a centre by 0.1 eV, or by 0.3 for an early metal's d and 0.7 for a metal's p."}, "notes": ["Our DFT code projects the states on free atoms' orbitals, made orthogonal by Löwdin's method, and our own script averages over energy, so counts and shares are approximate.", "A shell's centre is the mean energy of the middle 80% of its filled states, over all its element's atoms, and its marks are the means around their 10% and 90% points. Its count includes its share of the bonds, so a formally empty shell has one too.", "What a shell has below the lowest energy that is counted, as in the 2s bands of N, O and F, is left out, so its count can be short.", "Energies are from the valence-band top, and states are counted down to −12 eV, or −17 for K 3p. A shell may have gaps between its marks, so its centre is a mean and needn't be a level. Weight in a distant band can pull a mark far out, and the centre too.", "The shares of the highest filled and the lowest empty state are means over any states that are degenerate with them. Those within 0.3 eV can differ, since a flatter band nearby can outweigh that state.", "The rest of the states lies in shells that aren't named, such as most elements' outer s, or in no orbital, as between the atoms. Most metals' empty p shells aren't projected on, so their neighbours' counts and shares take in part of that weight.", "The remaining notes are on the crystal's structure and ground state.", "r²SCAN puts Cu's and Ag's filled d levels too high, so such a compound's gap is typically 1 to 2 eV too narrow, and can close."], "values": {"filled_shells": {"K 3p": {"electrons_per_atom": 6.0, "centre_eV": -12.83, "lower_mark_eV": -12.9, "upper_mark_eV": -12.8}, "Ag 4d": {"electrons_per_atom": 9.6, "centre_eV": -2.2, "lower_mark_eV": -4.9, "upper_mark_eV": -0.9}, "Pd 4d": {"electrons_per_atom": 7.9, "centre_eV": -3.8, "lower_mark_eV": -7.1, "upper_mark_eV": -1.5}, "F 2p": {"electrons_per_atom": 5.7, "centre_eV": -4.44, "lower_mark_eV": -6.4, "upper_mark_eV": -2.3}}, "shares_within_0.3_eV_of_the_valence_band_top_percent": {"Ag 4d": 57, "F 2p": 34, "Pd 4d": 6, "the rest": 3}, "shares_within_0.3_eV_of_the_conduction_band_bottom_percent": {"Pd 4d": 51, "F 2p": 32, "Ag 4d": 9, "the rest": 8}, "shares_of_the_highest_filled_state_percent": {"Ag 4d": 62, "F 2p": 37, "the rest": 1}, "shares_of_the_lowest_empty_state_percent": {"Pd 4d": 59, "F 2p": 28, "Ag 4d": 1, "the rest": 12}}, "structure": {"cell": {"a": 6.114, "c": 7.482}, "sites": [["K", "1a", 0, 0, 0], ["K", "2d", "1/3", "2/3", 0.2846], ["Ag", "2d", "1/3", "2/3", 0.8177], ["Pd", "1b", 0, 0, 0.5], ["F", "3e", 0.5, 0, 0], ["F", "6i", 0.1538, 0.8462, 0.6552]], "relaxed_in": "r²SCAN", "starting_structure": "a calculated one from the Alexandria database"}, "ground_state": {"method": "r²SCAN", "program": "our DFT code", "energy_above_hull_meV_per_atom": 18, "magnetic_order": "none"}, "notes_on_the_results": {"notes": ["The highest energy at which K 3p holds most of the states is −12.75 eV, and the next band begins 5.40 eV above that."]}, "run_times": {"this_property": ["Our DFT code, r²SCAN single point with density of states (15 atoms, 144 k-points, 968-point k-mesh for the density of states): 18 s on 16 vCPUs (Intel Xeon)."]}}